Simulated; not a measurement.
{"material": "SrZrO₃/La₀.₅Bi₀.₅In₀.₂₅Y₀.₇₅O₃ on SrZrO₃(001)", "family": "junctions of perovskite oxides", "design": {"substrate": "SrZrO3", "face": "001", "first": "SrZrO3", "second": "La0.5Bi0.5In0.25Y0.75O3"}, "junction": "SrZrO₃/La₀.₅Bi₀.₅In₀.₂₅Y₀.₇₅O₃ on SrZrO₃(001)", "structure": "perovskite", "substrate": "SrZrO₃", "face": "(001)", "method": {"program": "dft", "version": "0.2.0 for most permittivities and relaxations of superlattices", "settings": "PAW at 520 eV. Each layer is relaxed in r²SCAN as a strained bulk crystal. Its band edges are those of a dielectric-dependent hybrid, which is PBE0 with its share of exact exchange set once to the inverse of the layer's electronic permittivity in r²SCAN. r²SCAN adds the shifts from a finer k-mesh and from spin–orbit coupling. The potentials at the atoms of an r²SCAN superlattice line up the two layers, whose middles are held while the interfaces relax, and the barriers are the mean of its two interfaces'."}, "check_against_measurements": {"summary": "The barrier for holes was compared with five measured junctions (Schafranek et al., 2011; Treske et al., 2015; Baniecki et al., 2017; Kim et al., 2019; Hoffmann et al., 2026), which are too few for a verdict. Two of the five are photoemission values that their authors think 0.3 and 0.4 eV too small, and two more junctions were left out since laboratories disagree. Its mean error was 0.58 eV in a value, more than the measured values' mean size of 0.34 eV, and 0.43 eV in a change between two junctions, which beats predicting no change (0.73 eV) only through one of the five. Two barriers calculated as 1.1 eV were measured as 0.16 and 0.30 eV, and one calculated as −0.54 eV as 0.15 eV. HSE06, which hadn't been chosen beforehand, did better on the same five, with 0.37 eV in a value and 0.16 eV in a change. The barrier for electrons did worse than predicting no change, with a mean error of 1.2 eV on six junctions, whose values were derived from valence offsets and gaps, or from tunnelling fits that their authors call underestimates (Kim et al., 2017 and 2019; Cho et al., 2021). Alloys and the gaps are unchecked.", "properties": {"barrier for holes": {"bar": "missed, with too few cases, an error in a change of 0.43 eV, against a bar of 0.35 and 0.73 for predicting no change, and an error in a value of 0.58 eV, against a bar of 0.17", "least_change_taken_as_resolved": "0.75 eV"}}, "failed": {"barrier for electrons": "an error in a change of 0.83 eV, against a bar of 0.13 and 0.27 for predicting no change"}}, "warnings": "An alloy is one small ordered cell, the interfaces are undoped, and the atoms don't vibrate. Whether a layer could be grown, or would relax its strain, separate or take another structure, is untested. Each bulk layer keeps a centre of inversion, so a ferroelectric is calculated unpolarised. The superlattice's free planes can polarise. In five junctions with a titanate, barring their moves in the plane changed the r²SCAN line-up by up to 0.05 eV. Relaxed in the DFT code's r²SCAN, eleven alloys' lattice constants lay from 0.1% below to 0.8% above the interpolated ones, so an alloy's strains can be out by that much. Two B cations in equal amounts are in rock-salt order, whose gap may be far from a random alloy's. The layers share an AO plane at one interface and a BO₂ plane at the other, and the barriers are the mean of the two. Those planes leave no charge even where the cations' valences differ, so any electron gas is left out.", "definitions": "The barrier for electrons is the second layer's conduction edge less the first's, and that for holes is the first's valence edge less the second's. Of the four methods, the last is the result, and the only one that the check against measurements speaks of. The substrate only sets the lattice in the plane. Strain is positive under tension, against a lattice that in an alloy is interpolated linearly between calculated ones.", "barriers_from_the_first_layer_into_the_second_eV": {"r²SCAN": {"electrons": 0.02, "holes": -0.676}, "HSE06": {"electrons": -0.084, "holes": -0.914}, "dielectric-dependent hybrid": {"electrons": -0.175, "holes": -1.057}, "that hybrid with spin–orbit coupling": {"electrons": -0.769, "holes": -1.055}}, "calculated_alignment": "straddling (type I)", "layers": [{"material": "SrZrO₃", "is_an_ordered_model_of_an_alloy": false, "strains_along_the_cell_vectors_in_the_plane_percent": [0.0, 0.0], "principal_strains_in_the_plane_percent": [0.0, 0.0], "strain_along_the_growth_percent": -0.1, "mean_bonds_A": {"Zr–O": 2.1}, "mean_B_O_B_angles_degrees": {"in the plane": 156.2, "across the plane": 155.5}, "electronic_permittivity_r2scan": 4.25, "share_of_exact_exchange": 0.236, "orbitals_of_the_edges_r2scan": {"valence": {"O 2p": 0.979, "Sr 5s": 0.009}, "conduction": {"O 2p": 0.024, "Zr 4d": 0.976}}, "gap_eV": {"r²SCAN": 4.283, "HSE06": 5.302, "dielectric-dependent hybrid": 5.932, "that hybrid with spin–orbit coupling": 5.925}, "structure_before_relaxing_A": {"symbols": ["O", "O", "O", "O", "O", "O", "O", "O", "O", "O", "O", "O", "Zr", "Zr", "Zr", "Zr", "Sr", "Sr", "Sr", "Sr"], "cell": [[5.812, 0.0, 0.0], [0.0, 5.812, 0.0], [0.0, 0.0, 8.22]], "positions": [[1.3077, 1.5983, -0.205485], [4.2137, 1.3077, 0.205485], [1.5983, 4.5043, -0.205485], [4.5043, 4.2137, 0.205485], [0.290621, 0.0, 2.055], [2.615379, 2.906, 2.055], [1.3077, 1.5983, 4.315485], [4.2137, 1.3077, 3.904515], [1.5983, 4.5043, 4.315485], [4.5043, 4.2137, 3.904515], [-0.290621, 0.0, 6.165], [3.196621, 2.906, 6.165], [0.0, 0.0, 0.0], [2.906, 2.906, 0.0], [0.0, 0.0, 4.11], [2.906, 2.906, 4.11], [2.906, 0.0, 2.055], [0.0, 2.906, 2.055], [2.906, 0.0, 6.165], [0.0, 2.906, 6.165]]}, "structure_after_relaxing_A": {"symbols": ["O", "O", "O", "O", "O", "O", "O", "O", "O", "O", "O", "O", "Zr", "Zr", "Zr", "Zr", "Sr", "Sr", "Sr", "Sr"], "cell": [[5.812, 0.0, 0.0], [0.0, 5.812, 0.0], [0.0, 0.0, 8.211578]], "positions": [[1.249176, 1.657868, 7.889033], [4.155176, 1.248132, 0.322545], [1.656824, 4.563868, 7.889033], [4.562824, 4.154132, 0.322545], [0.433001, 0.10454, 2.052894], [2.472999, 3.01054, 2.052894], [1.249176, 1.657868, 4.428333], [4.155176, 1.248132, 3.783244], [1.656824, 4.563868, 4.428333], [4.562824, 4.154132, 3.783244], [5.378999, -0.10454, 6.158683], [3.339001, 2.80146, 6.158683], [0.0, 0.0, 0.0], [2.906, 2.906, 0.0], [0.0, 0.0, 4.105789], [2.906, 2.906, 4.105789], [2.941757, -0.168638, 2.052894], [-0.035757, 2.737362, 2.052894], [2.870243, 0.168638, 6.158683], [0.035757, 3.074638, 6.158683]]}}, {"material": "La₀.₅Bi₀.₅In₀.₂₅Y₀.₇₅O₃", "is_an_ordered_model_of_an_alloy": true, "strains_along_the_cell_vectors_in_the_plane_percent": [-2.2, -2.2], "principal_strains_in_the_plane_percent": [-2.2, -2.2], "strain_along_the_growth_percent": 2.55, "mean_bonds_A": {"In–O": 2.184, "Y–O": 2.249}, "mean_B_O_B_angles_degrees": {"in the plane": 137.8, "across the plane": 140.2}, "electronic_permittivity_r2scan": 4.85, "share_of_exact_exchange": 0.206, "orbitals_of_the_edges_r2scan": {"valence": {"O 2p": 0.804, "In 5p": 0.009, "La 4f": 0.009, "Bi 6s": 0.156, "Bi 6p": 0.009}, "conduction": {"O 2s": 0.11, "O 2p": 0.157, "In 5p": 0.028, "Y 4s": 0.006, "Y 5s": 0.019, "Y 4d": 0.097, "La 6s": 0.046, "La 5d": 0.029, "La 4f": 0.02, "Bi 6p": 0.478}}, "gap_eV": {"r²SCAN": 3.627, "HSE06": 4.304, "dielectric-dependent hybrid": 4.7, "that hybrid with spin–orbit coupling": 4.102}, "structure_before_relaxing_A": {"symbols": ["O", "O", "O", "O", "O", "O", "O", "O", "O", "O", "O", "O", "In", "Y", "Y", "Y", "La", "Bi", "La", "Bi"], "cell": [[5.812, 0.0, 0.0], [0.0, 5.812, 0.0], [0.0, 0.0, 8.51816]], "positions": [[1.3077, 1.5983, -0.212946], [4.2137, 1.3077, 0.212946], [1.5983, 4.5043, -0.212946], [4.5043, 4.2137, 0.212946], [0.290611, 0.0, 2.12954], [2.615389, 2.906, 2.12954], [1.3077, 1.5983, 4.472026], [4.2137, 1.3077, 4.046134], [1.5983, 4.5043, 4.472026], [4.5043, 4.2137, 4.046134], [-0.290611, 0.0, 6.38862], [3.196611, 2.906, 6.38862], [0.0, 0.0, 0.0], [2.906, 2.906, 0.0], [0.0, 0.0, 4.25908], [2.906, 2.906, 4.25908], [2.906, 0.0, 2.12954], [0.0, 2.906, 2.12954], [2.906, 0.0, 6.38862], [0.0, 2.906, 6.38862]]}, "structure_after_relaxing_A": {"symbols": ["O", "O", "O", "O", "O", "O", "O", "O", "O", "O", "O", "O", "In", "Y", "Y", "Y", "La", "Bi", "La", "Bi"], "cell": [[5.812, 0.0, 0.0], [0.0, 5.812, 0.0], [0.013521, -0.029441, 8.618971]], "positions": [[1.067979, 1.76032, 8.034341], [3.992994, 1.050087, 0.459608], [1.832527, 4.732472, 8.159363], [4.757542, 4.022239, 0.58463], [0.688835, 0.249515, 2.1215], [2.122485, 3.163971, 2.14654], [1.096933, 1.801912, 5.042972], [3.913533, 1.008303, 3.836962], [1.911987, 4.774256, 4.782009], [4.728588, 3.980647, 3.576], [5.136685, -0.278956, 6.497471], [3.703036, 2.618588, 6.472431], [0.0, -0.0, -0.0], [2.906, 2.906, 0.0], [0.00676, -0.014721, 4.309486], [2.91276, 2.891279, 4.309486], [2.971544, -0.25053, 2.134964], [-0.068449, 2.711885, 2.076412], [2.853977, 0.221089, 6.484008], [0.08197, 3.070674, 6.542559]]}}], "superlattice": {"thicknesses_A": {"La₀.₅Bi₀.₅In₀.₂₅Y₀.₇₅O₃": 23.7, "SrZrO₃": 26.7}, "atoms_held": [1, 3, 6, 8, 11, 14, 17, 20, 23, 26, 29, 31, 34, 36, 39, 42, 45, 48, 51, 53, 56, 59, 63, 66, 70, 73, 76, 79, 82, 85, 89, 92, 95, 98, 102, 105, 108, 111, 115, 118], "structure_before_relaxing_A": {"symbols": ["O", "O", "O", "O", "O", "O", "O", "O", "O", "O", "O", "O", "O", "O", "O", "O", "O", "O", "O", "O", "O", "O", "O", "O", "O", "O", "O", "O", "O", "O", "O", "O", "O", "In", "In", "In", "Y", "Y", "Y", "Y", "Y", "Y", "Y", "Y", "La", "La", "La", "Bi", "Bi", "Bi", "La", "La", "Bi", "Bi", "Bi", "O", "O", "O", "O", "O", "O", "O", "O", "O", "O", "O", "O", "O", "O", "O", "O", "O", "O", "O", "O", "O", "O", "O", "O", "O", "O", "O", "O", "O", "O", "O", "O", "O", "O", "O", "O", "O", "O", "O", "Zr", "Zr", "Zr", "Zr", "Zr", "Zr", "Zr", "Zr", "Zr", "Zr", "Zr", "Zr", "Zr", "Sr", "Sr", "Sr", "Sr", "Sr", "Sr", "Sr", "Sr", "Sr", "Sr", "Sr", "Sr", "Sr"], "cell": [[5.812, 0.0, 0.0], [0.0, 5.812, 0.0], [0.037183, -0.080963, 50.389799]], "positions": [[1.091641, 1.708798, 49.805169], [1.067979, 1.76032, 8.034341], [1.0815, 1.730879, 16.653312], [4.006515, 1.020646, 9.078579], [4.020036, 0.991205, 17.69755], [1.856189, 4.68095, 49.930191], [1.832527, 4.732472, 8.159363], [1.846048, 4.703031, 16.778334], [4.771063, 3.992798, 9.203601], [4.784584, 3.963357, 17.822572], [0.688835, 0.249515, 2.1215], [0.702356, 0.220074, 10.740471], [0.715877, 0.190633, 19.359442], [2.122485, 3.163971, 2.14654], [2.136006, 3.13453, 10.765511], [2.149527, 3.105089, 19.384482], [1.096933, 1.801912, 5.042972], [1.110454, 1.772471, 13.661943], [1.123975, 1.74303, 22.280914], [3.913533, 1.008303, 3.836962], [3.927054, 0.978862, 12.455933], [3.940575, 0.949421, 21.074904], [1.911987, 4.774256, 4.782009], [1.925508, 4.744815, 13.40098], [1.939029, 4.715374, 22.019951], [4.728588, 3.980647, 3.576], [4.742109, 3.951206, 12.194971], [4.75563, 3.921765, 20.813942], [5.136685, 5.533044, 6.497471], [5.150206, 5.503603, 15.116442], [3.703036, 2.618588, 6.472431], [3.716557, 2.589147, 15.091402], [3.730078, 2.559706, 23.710373], [0.0, 0.0, -0.0], [0.013521, 5.782559, 8.618971], [0.027042, 5.753118, 17.237942], [2.919521, 2.876559, 8.618971], [2.933042, 2.847118, 17.237942], [0.00676, 5.797279, 4.309486], [0.020281, 5.767838, 12.928457], [0.033802, 5.738397, 21.547428], [2.91276, 2.891279, 4.309486], [2.926281, 2.861838, 12.928457], [2.939802, 2.832397, 21.547428], [2.971544, 5.56147, 2.134964], [2.985065, 5.532029, 10.753935], [2.998586, 5.502588, 19.372906], [5.743551, 2.711885, 2.076412], [5.757072, 2.682444, 10.695383], [5.770593, 2.653003, 19.314354], [2.853977, 0.221089, 6.484008], [2.867498, 0.191648, 15.102979], [0.08197, 3.070674, 6.542559], [0.095491, 3.041233, 15.16153], [0.109012, 3.011792, 23.780501], [1.286359, 1.576905, 25.43252], [1.286359, 1.576905, 33.644098], [1.286359, 1.576905, 41.855676], [4.192359, 1.167169, 26.07761], [4.192359, 1.167169, 34.289188], [4.192359, 1.167169, 42.500766], [4.155176, 1.248132, 0.322545], [1.694007, 4.482905, 25.43252], [1.694007, 4.482905, 33.644098], [1.694007, 4.482905, 41.855676], [4.600007, 4.073169, 26.07761], [4.600007, 4.073169, 34.289188], [4.600007, 4.073169, 42.500766], [4.562824, 4.154132, 0.322545], [0.470184, 0.023577, 27.807959], [0.470184, 0.023577, 36.019537], [0.470184, 0.023577, 44.231115], [2.510182, 2.929577, 27.807959], [2.510182, 2.929577, 36.019537], [2.510182, 2.929577, 44.231115], [1.286359, 1.576905, 30.183398], [1.286359, 1.576905, 38.394976], [1.286359, 1.576905, 46.606554], [4.192359, 1.167169, 29.538309], [4.192359, 1.167169, 37.749887], [4.192359, 1.167169, 45.961465], [1.694007, 4.482905, 30.183398], [1.694007, 4.482905, 38.394976], [1.694007, 4.482905, 46.606554], [4.600007, 4.073169, 29.538309], [4.600007, 4.073169, 37.749887], [4.600007, 4.073169, 45.961465], [5.416182, 5.626497, 23.70217], [5.416182, 5.626497, 31.913748], [5.416182, 5.626497, 40.125326], [5.416182, 5.626497, 48.336904], [3.376184, 2.720497, 31.913748], [3.376184, 2.720497, 40.125326], [3.376184, 2.720497, 48.336904], [0.037183, 5.731037, 25.755065], [0.037183, 5.731037, 33.966643], [0.037183, 5.731037, 42.178221], [2.943183, 2.825037, 25.755065], [2.943183, 2.825037, 33.966643], [2.943183, 2.825037, 42.178221], [2.906, 2.906, 0.0], [0.037183, 5.731037, 29.860854], [0.037183, 5.731037, 38.072432], [0.037183, 5.731037, 46.28401], [2.943183, 2.825037, 29.860854], [2.943183, 2.825037, 38.072432], [2.943183, 2.825037, 46.28401], [2.97894, 5.562399, 27.807959], [2.97894, 5.562399, 36.019537], [2.97894, 5.562399, 44.231115], [5.813426, 2.656399, 27.807959], [5.813426, 2.656399, 36.019537], [5.813426, 2.656399, 44.231115], [2.907426, 0.087675, 23.70217], [2.907426, 0.087675, 31.913748], [2.907426, 0.087675, 40.125326], [2.907426, 0.087675, 48.336904], [0.07294, 2.993675, 31.913748], [0.07294, 2.993675, 40.125326], [0.07294, 2.993675, 48.336904]]}, "structure_after_relaxing_A": {"symbols": ["O", "O", "O", "O", "O", "O", "O", "O", "O", "O", "O", "O", "O", "O", "O", "O", "O", "O", "O", "O", "O", "O", "O", "O", "O", "O", "O", "O", "O", "O", "O", "O", "O", "In", "In", "In", "Y", "Y", "Y", "Y", "Y", "Y", "Y", "Y", "La", "La", "La", "Bi", "Bi", "Bi", "La", "La", "Bi", "Bi", "Bi", "O", "O", "O", "O", "O", "O", "O", "O", "O", "O", "O", "O", "O", "O", "O", "O", "O", "O", "O", "O", "O", "O", "O", "O", "O", "O", "O", "O", "O", "O", "O", "O", "O", "O", "O", "O", "O", "O", "O", "Zr", "Zr", "Zr", "Zr", "Zr", "Zr", "Zr", "Zr", "Zr", "Zr", "Zr", "Zr", "Zr", "Sr", "Sr", "Sr", "Sr", "Sr", "Sr", "Sr", "Sr", "Sr", "Sr", "Sr", "Sr", "Sr"], "cell": [[5.812, 0.0, 0.0], [0.0, 5.812, 0.0], [0.037183, -0.080963, 50.389799]], "positions": [[1.234753, 1.711054, 50.059803], [1.067979, 1.76032, 8.034341], [1.083729, 1.724502, 16.653472], [4.006515, 1.020646, 9.078579], [3.999565, 0.972225, 17.675095], [1.871626, 4.58309, 50.107735], [1.832527, 4.732472, 8.159363], [1.850004, 4.702478, 16.781844], [4.771063, 3.992798, 9.203601], [4.800587, 3.941249, 17.805873], [0.65107, 0.246199, 2.145009], [0.702356, 0.220074, 10.740471], [0.678972, 0.152643, 19.363554], [2.21068, 3.132344, 2.089408], [2.136006, 3.13453, 10.765511], [2.132626, 3.12276, 19.380825], [1.109456, 1.787169, 5.042617], [1.110454, 1.772471, 13.661943], [1.054513, 1.70747, 22.19074], [3.924442, 1.006714, 3.805145], [3.927054, 0.978862, 12.455933], [3.763216, 0.826661, 21.167894], [1.930351, 4.779002, 4.734684], [1.925508, 4.744815, 13.40098], [1.558687, 4.413256, 22.267575], [4.730632, 3.96924, 3.532046], [4.742109, 3.951206, 12.194971], [4.662832, 3.919985, 20.779088], [5.131816, 5.530935, 6.496712], [5.150206, 5.503603, 15.116442], [3.704802, 2.609284, 6.461744], [3.716557, 2.589147, 15.091402], [3.560281, 2.698868, 23.748539], [0.043392, 0.019501, 0.045569], [0.013521, 5.782559, 8.618971], [0.023094, 5.751765, 17.235126], [2.919521, 2.876559, 8.618971], [2.93265, 2.843118, 17.231643], [-0.004314, 5.780876, 4.307421], [0.020281, 5.767838, 12.928457], [-0.046207, 5.750786, 21.552745], [2.923633, 2.885448, 4.277361], [2.926281, 2.861838, 12.928457], [2.912943, 2.797467, 21.597303], [2.96098, 5.571333, 2.105347], [2.985065, 5.532029, 10.753935], [2.978037, 5.498067, 19.324693], [5.734677, 2.710742, 1.982257], [5.757072, 2.682444, 10.695383], [5.779092, 2.683102, 19.336431], [2.845423, 0.215902, 6.468403], [2.867498, 0.191648, 15.102979], [0.082775, 3.051248, 6.530512], [0.095491, 3.041233, 15.16153], [0.264757, 3.120932, 23.69678], [1.279343, 1.596964, 25.347439], [1.286359, 1.576905, 33.644098], [1.284791, 1.582053, 41.864124], [4.185106, 1.190636, 26.163194], [4.192359, 1.167169, 34.289188], [4.189336, 1.170833, 42.504261], [4.06255, 1.236495, 0.495251], [1.641669, 4.450237, 25.400451], [1.694007, 4.482905, 33.644098], [1.694867, 4.487656, 41.867193], [4.544545, 4.133404, 26.228773], [4.600007, 4.073169, 34.289188], [4.598916, 4.07579, 42.505213], [4.640558, 4.060734, 0.511047], [0.48806, 0.052833, 27.804698], [0.470184, 0.023577, 36.019537], [0.459571, 0.032366, 44.244473], [2.491308, 2.916648, 27.812941], [2.510182, 2.929577, 36.019537], [2.515221, 2.930443, 44.242251], [1.289106, 1.581695, 30.195323], [1.286359, 1.576905, 38.394976], [1.283997, 1.596665, 46.622998], [4.199081, 1.17593, 29.554069], [4.192359, 1.167169, 37.749887], [4.183837, 1.176558, 45.981822], [1.698545, 4.490712, 30.177154], [1.694007, 4.482905, 38.394976], [1.70095, 4.496267, 46.61025], [4.598755, 4.082203, 29.548015], [4.600007, 4.073169, 37.749887], [4.600411, 4.077317, 45.974974], [5.238225, 5.493863, 23.771749], [5.421501, 5.627838, 31.915195], [5.416182, 5.626497, 40.125326], [5.399166, 5.600234, 48.344095], [3.3745, 2.725647, 31.917203], [3.376184, 2.720497, 40.125326], [3.391177, 2.72627, 48.373672], [-0.027121, 5.753692, 25.744809], [0.037183, 5.731037, 33.966643], [0.035605, 5.735011, 42.187761], [3.008885, 2.849129, 25.759753], [2.943183, 2.825037, 33.966643], [2.944075, 2.828727, 42.177526], [2.844571, 2.907102, -0.009697], [0.041819, 5.736309, 29.857539], [0.037183, 5.731037, 38.072432], [0.029347, 5.749479, 46.31982], [2.942383, 2.825948, 29.860726], [2.943183, 2.825037, 38.072432], [2.940685, 2.841069, 46.284704], [2.971509, 5.565964, 27.856296], [2.97894, 5.562399, 36.019537], [2.972773, 5.573783, 44.237119], [5.82512, 2.666442, 27.837454], [5.813426, 2.656399, 36.019537], [5.813244, 2.664959, 44.237053], [2.827517, 0.147309, 23.708629], [2.911007, 0.088555, 31.916869], [2.907426, 0.087675, 40.125326], [2.914535, 0.113225, 48.320115], [0.070235, 2.995889, 31.916921], [0.07294, 2.993675, 40.125326], [0.060534, 3.048363, 48.323331]]}}, "run_times": ["r²SCAN relaxation of a strained layer in the DFT code, 4 runs (20 atoms): 45 to 163 s each on 16 vCPUs (AMD EPYC, Intel Xeon).", "r²SCAN bands and permittivity of a strained layer in the DFT code, 2 runs (20 atoms): 98 to 210 s each on 16 vCPUs (Intel Xeon).", "r²SCAN, HSE06, dielectric-dependent hybrid and spin–orbit levels of a strained layer in the DFT code, 2 runs (20 atoms): 235 to 387 s each on 16 vCPUs (Intel Xeon).", "r²SCAN relaxation of the superlattice (120 atoms): 227 s on 16 vCPUs (AMD EPYC)."]}